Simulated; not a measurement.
{"formula": "HfMo2", "space_group": "Fd-3m", "property": "electric field gradients and quadrupole couplings", "method": {"name": "r²SCAN", "program": "dft", "known_error": "In our tests on 74 crystals, 83 quadrupole couplings of various elements lay typically 10% from the measured ones, and within 25% four times in five, though small ones can be far off."}, "notes": ["The gradients are for atoms at rest. Vzz is the tensor's principal value of largest size. A coupling is the size of eQVzz/h, for the isotope's tabulated quadrupole moment Q (Stone, IAEA, INDC(NDS)-0833, 2021).", "Spin–orbit coupling is left out, which can move the gradients at and beside Hf. In our tests it moved some heavy elements' by next to nothing, and Bi's in Bi₂Se₃ by over half."], "values": {"sites": {"Hf": {"Vzz_1e21_V_per_m2": 0.0}, "Mo": {"Vzz_1e21_V_per_m2": 1.05, "asymmetry": 0.0, "Vzz_axis": "along ⟨111⟩", "isotope": "95Mo", "quadrupole_coupling_size_MHz": 0.556, "highest_NQR_line_MHz": 0.167}}}, "structure": {"origin_choice": 2, "cell": {"a": 7.551}, "sites": [["Hf", "8a", 0.125, 0.125, 0.125], ["Mo", "16d", 0.5, 0.5, 0.5]], "relaxed_in": "r²SCAN", "starting_structure": "a measured one from the Crystallography Open Database"}, "ground_state": {"method": "r²SCAN", "program": "dft", "energy_above_hull_meV_per_atom": 0, "magnetic_order": "none"}, "notes_on_the_results": {"notes": ["By Löwdin's projections, Mo's d orbitals hold 5.33 electrons, and dxy + dx²−y² − (dxz + dyz)/2 − dz² is −0.02, with z along the axis of Vzz. These counts move charge from anions to cations, so they compare only between sites with like neighbours, and to about 0.03 electron. A positive imbalance makes Vzz more positive, but uneven p orbitals, which aren't counted, often outweigh it."]}, "run_times": {"this_property": ["r²SCAN single point with electric field gradients, 2 runs (6 atoms): 5 s (12×12×12 k-mesh) and 8 s (15×15×15 k-mesh) on 4 vCPUs (AMD EPYC).", "r²SCAN single point (6 atoms, 9×9×9 k-mesh): 4 s on 4 vCPUs (AMD EPYC).", "Together these used 68 vCPU-seconds."]}}